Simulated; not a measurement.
{"formula": "K2CuMgCl5", "space_group": "Cmc2_1", "property": "spin–orbit splittings at the band edges", "method": {"name": "r²SCAN with spin–orbit coupling", "program": "dft", "known_error": "In our tests on 11 semiconductors with no atom heavier than tellurium, r²SCAN's split-off energies were typically 5% under the measured ones (in Carrier and Wei, arXiv:cond-mat/0403409), while its gaps are usually too narrow, and its spin splittings have had only one test against measurement (Sakano et al., arXiv:1205.3005)."}, "notes": ["The bands, and so the gap, were made self-consistent with spin–orbit coupling, with no atom moved.", "Coordinates of k are in the reciprocal axes of the conventional cell.", "The remaining notes are on the crystal's structure and ground state.", "r²SCAN binds monovalent Cu in halides too weakly against divalent Cu and the metal, by 0.3 to 0.5 eV for each Cu atom in our tests against measurement. So it makes the real CuCl, CuBr and CuI unstable, and halides with less Cu too stable.", "r²SCAN+rVV10 puts Cu's and Ag's filled d levels too high, so such a compound's gap is typically 1 to 2 eV too narrow, and can close."], "structure": {"cell": {"a": 3.856, "b": 17.806, "c": 12.454}, "sites": [["K", "4a", 0, 0.1154, 0], ["K", "4a", 0, 0.1291, 0.3767], ["Cu", "4a", 0, 0.4521, 0.2491], ["Mg", "4a", 0, 0.2064, 0.6747], ["Cl", "4a", 0, 0.0646, 0.6543], ["Cl", "4a", 0, 0.2904, 0.0404], ["Cl", "4a", 0, 0.3048, 0.3121], ["Cl", "4a", 0, 0.3429, 0.6861], ["Cl", "4a", 0, 0.501, 0.4122]], "relaxed_in": "r²SCAN+rVV10", "starting_structure": "a calculated one from the Alexandria database"}, "values": {"r²SCAN_gap_without_the_coupling_eV": 2.66, "r²SCAN_gap_with_the_coupling_eV": 2.62, "valence_top_at": "near k = (0.04, 0.96, 0)", "conduction_bottom_at": "Γ", "valence_spin_splitting_meV": 55, "valence_spin_splitting_coefficient_α_eV_Å": 0.43, "conduction_spin_splitting_meV": 0, "conduction_spin_splitting_coefficient_α_eV_Å": "under 0.05"}, "ground_state": {"method": "r²SCAN+rVV10", "program": "dft", "energy_above_hull_meV_per_atom": 21, "magnetic_order": "none"}, "notes_on_the_results": {"notes": ["Without the coupling, neither edge is a threefold level that lies clear of the other bands, so no split-off energy is given.", "Spins at the valence edge: the band's two branches lie 55 meV apart. The edge lies 0.070 Å⁻¹ from the zone-boundary point k = (0, 1, 0), where time reversal makes them meet, and 16 meV higher than the band there. Near that point they part by 2αk, with a linear coefficient α of 0.43 eV Å along [1 0 0] and next to nothing across it. The spins keep mostly to one axis, along [0 1 0]. Their component along it makes up 100% of their squared length, with each direction of k weighted by its splitting squared. Rashba's pattern makes up 50% of the spins' squared length, with the same weights.", "Spins at the conduction edge: the band's two branches lie within 1 meV of each other. Near Γ they have no splitting that is linear in k, or one with a coefficient under 0.05 eV Å."]}, "run_times": {"this_property": ["r²SCAN single point, 2 runs (18 atoms): 22 s (24 k-points) and 49 s (120 k-points) on 4 vCPUs (Intel Xeon).", "r²SCAN single point with band energies (18 atoms, 24 k-points, bands at 48 k-points): 9 s on 16 vCPUs (AMD EPYC).", "r²SCAN single point with band energies (18 atoms, 24 k-points, bands at 4 k-points): 22 s on 4 vCPUs (Intel Xeon).", "r²SCAN+SOC single point with band energies (18 atoms, 24 k-points, with a search for the band edges over many further k-points): 2.1 min on 16 vCPUs (Intel Xeon).", "Together these used 43 vCPU-minutes."]}}